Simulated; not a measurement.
{"formula": "RbPbRhF6", "space_group": "Imma", "property": "orbital make-up of the electronic states", "method": {"name": "r²SCAN, with Löwdin's projections of the states", "program": "our DFT code", "known_error": "In our tests on 61 crystals, our DFT code and VASP agreed within 0.05 eV on a centre and 1 point on a share nine times in ten, but another choice of orbitals often changes a share by 10 to 60% of itself, and typically moves a centre by 0.1 eV, or by 0.3 for an early metal's d and 0.7 for a metal's p."}, "notes": ["Our DFT code projects the states on free atoms' orbitals, made orthogonal by Löwdin's method, and our own script averages over energy, so counts and shares are approximate.", "A shell's centre is the mean energy of the middle 80% of its filled states, over all its element's atoms, and its marks are the means around their 10% and 90% points. Its count includes its share of the bonds, so a formally empty shell has one too.", "What a shell has below the lowest energy that is counted, as in the 2s bands of N, O and F, is left out, so its count can be short.", "Energies are from the valence-band top, and states are counted down to −12 eV, or −17 for Rb 4p and Pb 6s. A shell may have gaps between its marks, so its centre is a mean and needn't be a level. Weight in a distant band can pull a mark far out, and the centre too.", "The shares of the highest filled and the lowest empty state are means over any states that are degenerate with them. Those within 0.3 eV can differ, since a flatter band nearby can outweigh that state.", "The rest of the states lies in shells that aren't named, such as most elements' outer s, or in no orbital, as between the atoms. Most metals' empty p shells aren't projected on, so their neighbours' counts and shares take in part of that weight.", "These states are calculated without spin–orbit coupling, which would split Pb 6p and Rb 4p.", "The remaining notes are on the crystal's structure and ground state.", "In our tests on compounds of Rh, Ir, Pd, Pt or Au with oxygen or a halogen, the gap in r²SCAN was typically 30 to 50% narrower than HSE06's, which may itself be too wide."], "structure": {"cell": {"a": 7.423, "b": 8.084, "c": 10.387}, "sites": [["Rb", "4e", 0, 0.25, 0.594], ["Pb", "4a", 0, 0, 0], ["Rh", "4c", 0.25, 0.25, 0.25], ["F", "4e", 0, 0.25, 0.1813], ["F", "4e", 0, 0.25, 0.8746], ["F", "16j", 0.2098, 0.0779, 0.3818]], "relaxed_in": "r²SCAN", "starting_structure": "a calculated one from the Alexandria database"}, "values": {"filled_shells": {"Rb 4p": {"electrons_per_atom": 6.0, "centre_eV": -9.17, "lower_mark_eV": -9.2, "upper_mark_eV": -9.1}, "Pb 6s": {"electrons_per_atom": 1.9, "centre_eV": -5.59, "lower_mark_eV": -7.8, "upper_mark_eV": -1.2}, "Pb 6p": {"electrons_per_atom": 0.7, "centre_eV": -4.39, "lower_mark_eV": -6.6, "upper_mark_eV": -2.0}, "Rh 4d": {"electrons_per_atom": 7.1, "centre_eV": -2.13, "lower_mark_eV": -6.5, "upper_mark_eV": -0.2}, "F 2p": {"electrons_per_atom": 5.6, "centre_eV": -4.17, "lower_mark_eV": -6.7, "upper_mark_eV": -2.3}}, "shares_within_0.3_eV_of_the_valence_band_top_percent": {"Rh 4d": 68, "F 2p": 29, "Pb 6s": 2, "the rest": 1}, "shares_within_0.3_eV_of_the_conduction_band_bottom_percent": {"Rh 4d": 72, "F 2p": 19, "Pb 6p": 1, "the rest": 8}, "shares_of_the_highest_filled_state_percent": {"Rh 4d": 56, "F 2p": 35, "Pb 6s": 8, "the rest": 1}, "shares_of_the_lowest_empty_state_percent": {"Rh 4d": 70, "F 2p": 17, "Pb 6p": 4, "the rest": 10}}, "ground_state": {"method": "r²SCAN", "program": "our DFT code", "energy_above_hull_meV_per_atom": 33, "magnetic_order": "none"}, "notes_on_the_results": {"notes": ["The highest energy at which Rb 4p holds most of the states is −9.05 eV, and the next band begins 0.50 eV above that."]}, "run_times": {"this_property": ["Our DFT code, r²SCAN single point with density of states (18 atoms, 4×4×4 k-mesh, 9×9×9 k-mesh for the density of states): 52 s on 16 vCPUs (Intel Xeon)."]}}